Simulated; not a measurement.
{"formula": "LiYbSb", "space_group": "Pnma", "property": "dilute substitutional solute", "of": {"solute": "Si"}, "method": {"name": "r²SCAN supercell, relaxed in a fixed cell and corrected for its strain", "program": "dft", "known_error": "In pure non-magnetic metals, plain r²SCAN missed 22 measured heats of solution by 0.13 eV on average and up to 0.5, 32 changes of volume by 0.6 Å³ and up to 3.8, with transition metals' the worst, and 18 bindings with a vacancy by 0.07 eV and up to 0.2, and all three heats at saturation were 0.3 to 0.7 eV too high; no compound was checked."}, "notes": ["One atom of Si took the place of one of Sb or Yb or Li in a supercell of 48 atoms that repeats every 11.1 Å, and the atoms were relaxed in the fixed cell. Each of three unlike sites was calculated.", "The values leave out spin–orbit coupling.", "The remaining notes are on the crystal's structure and ground state.", "r²SCAN binds trivalent Yb too weakly, by about 0.6 eV for each Yb atom beyond its usual error, and divalent YbCl₂ by 0.4, in our tests against measurement."], "caution": "The crystal's structure or ground state is in some doubt; see the notes after the results.", "values": {"replaces": "Sb", "heat_of_solution_from_its_element_eV": -1.82, "chemical_potential_of_the_replaced_atom_for_that_heat_from_its_element_eV": -3.17, "heat_of_solution_at_saturation_eV": -0.22, "change_of_volume_Å3_per_solute_atom": -8.8}, "structure": {"cell": {"a": 7.495, "b": 4.609, "c": 8.221}, "sites": [["Li", "4c", 0.1583, 0.25, 0.0741], ["Yb", "4c", 0.009, 0.25, 0.7072], ["Sb", "4c", 0.267, 0.25, 0.4033]], "relaxed_in": "r²SCAN", "starting_structure": "a calculated one from the Materials Project"}, "ground_state": {"method": "r²SCAN", "program": "dft", "energy_above_hull_meV_per_atom": 0, "magnetic_order": "none"}, "notes_on_the_results": {"notes": ["Its heat of solution on Sb is −1.82 eV, counted from Si (space group Fd-3m), so dissolving it gives off heat. That is for the growth of the host that favours the solute most, with a chemical potential, counted from the element at 0 K, of −3.17 eV for Sb, in equilibrium with elemental Li and elemental Yb. The heat would be 1.39 eV on Yb and 1.52 eV on Li, in the growth that favours each. So those differences needn't be site preferences. The Si prefers the site of Sb to that of Li by 4.16 eV where the host is grown poorest in Sb, and the site of Sb to that of Yb by 0.62 eV where it is poorest in Yb or Li. At saturation the heat on Sb is −0.22 eV, with chemical potentials, counted from the elements at 0 K, of −1.13 eV for Si and −2.69 eV for Sb, in equilibrium with solid Li₃Sb from the Materials Project, solid Yb₅Si₄ from the Materials Project and solid Yb₅Si₃ (structure by analogy). That heat depends on how stable solid Yb₅Si₃ really is, for which only a predicted structure was used. With little or no cost even then, it may dissolve far beyond the dilute limit, or form a compound that isn't listed.", "With the Si on Sb, relaxing moves the nearest atoms: 4 Li by 0.11 Å inwards on average; 5 Yb by 0.13 Å inwards on average. The Si ends 0.03 Å off the site, and as nearest neighbours has 4 Li at 2.66 to 2.81 Å and 5 Yb at 3.00 to 3.17 Å. By the cell's stress and the host's bulk modulus, each atom of Si would shrink the crystal by 8.8 Å³, or 37% of a mean atom's volume. This state has no moments, and no run started with one on the solute.", "On Yb the Si would change the volume by +4.7 Å³, ends 1.14 Å off the site, and has 3 Li at 2.57 to 2.63 Å and 2 Sb at 2.86 Å. On Li it would change the volume by +1.8 Å³, ends 0.68 Å off the site, and has 3 Sb at 2.79 to 2.92 Å and 5 Yb at 2.97 to 3.07 Å.", "No site between the atoms was calculated. Each cell was relaxed again after the Si had been pushed 0.3 Å off its place, so that no symmetry could hold it. That gained no more than 0.02 eV. A lower form may still have been missed. Zero-point motion and the entropy of vibrations are left out.", "The remaining notes are on the crystal's structure and ground state.", "r²SCAN puts ytterbium's filled 4f states too high, which often closes a gap. In that functional the crystal's electrons nearly fill whole bands, so the real one may well be a semiconductor.", "Spin–orbit coupling takes the ground state's density of states at the Fermi level from 0.26 to 5.15 per eV per atom. So large a change may come from a sharp peak, and is then unreliable."]}, "run_times": {"this_property": ["Choice of a supercell: 3 s on 16 vCPUs (AMD EPYC).", "r²SCAN single point, 9 runs: from 10 s (12 atoms, 512 k-points) to 4.8 min (48 atoms, 128 k-points, spin-polarised) on 16 vCPUs, summing to 17 min.", "r²SCAN relaxation in a fixed cell, 10 runs (48 atoms, 16 k-points): from 26 s (4 steps) to 2.0 min (spin-polarised, 7 steps) on 16 vCPUs, summing to 11 min.", "Together these used 7.4 vCPU-hours.", "Its runs, timed or not, include those on the perfect crystal, but not any shared ones behind its elements' energies and its competing phases."]}}